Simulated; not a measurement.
{"formula": "Y2ScTe3", "space_group": "Immm", "property": "orbital make-up of the electronic states", "method": {"name": "r²SCAN+rVV10, with Löwdin's projections of the states", "program": "our DFT code", "known_error": "In our tests on 61 crystals, our DFT code and VASP agreed within 0.05 eV on a centre and 1 point on a share nine times in ten, but another choice of orbitals often changes a share by 10 to 60% of itself, and typically moves a centre by 0.1 eV, or by 0.3 for an early metal's d and 0.7 for a metal's p."}, "notes": ["Our DFT code projects the states on free atoms' orbitals, made orthogonal by Löwdin's method, and our own script averages over energy, so counts and shares are approximate.", "A shell's centre is the mean energy of the middle 80% of its filled states, over all its element's atoms, and its marks are the means around their 10% and 90% points. Its count includes its share of the bonds, so a formally empty shell has one too.", "Energies are from the Fermi level, and states are counted down to −17 eV. A shell may have gaps between its marks, so its centre is a mean and needn't be a level. Weight in a distant band can pull a mark far out, and the centre too.", "Densities of states are of both spins, and are converged to about 5%, except beside narrow peaks and in dips. Those at the Fermi level are averaged over about 0.1 eV, so beside a steep edge they take in its tail.", "The rest of the states lies in shells that aren't named, such as most elements' outer s, or in no orbital, as between the atoms. Most metals' empty p shells aren't projected on, so their neighbours' counts and shares take in part of that weight.", "The d shells of Y and Sc are wide enough to take in part of the neighbours' states, so their weight in the filled states and at the Fermi level can be too high.", "These states are calculated without spin–orbit coupling, which would split Te 5p."], "structure": {"cell": {"a": 4.283, "b": 6.046, "c": 12.843}, "sites": [["Y", "4i", 0, 0, 0.3261], ["Sc", "2a", 0, 0, 0], ["Te", "2d", 0.5, 0, 0.5], ["Te", "4j", 0.5, 0, 0.1569]], "relaxed_in": "r²SCAN+rVV10", "starting_structure": "a calculated one from the Alexandria database"}, "values": {"filled_shells": {"Y 4d": {"electrons_per_atom": 2.3, "centre_eV": null, "lower_mark_eV": null, "upper_mark_eV": -0.3}, "Sc 3d": {"electrons_per_atom": 2.0, "centre_eV": -2.68, "lower_mark_eV": -7.2, "upper_mark_eV": -0.2}, "Te 5s": {"electrons_per_atom": 1.6, "centre_eV": -12.98, "lower_mark_eV": -13.4, "upper_mark_eV": -12.5}, "Te 5p": {"electrons_per_atom": 4.6, "centre_eV": -4.67, "lower_mark_eV": -6.0, "upper_mark_eV": -3.6}}, "states_at_the_fermi_level_per_eV_per_atom": 0.6, "mean_states_per_eV_per_atom_in_ranges_from_the_fermi_level": {"−1.5 to 0 eV": 0.32, "−0.3 to 0 eV": 0.55, "0 to 0.3 eV": 0.74, "0 to 1.5 eV": 1.31}, "shares_at_the_fermi_level_percent": {"Y 4d": 51, "Sc 3d": 34, "Te 5p": 6, "Te 5s": 1, "the rest": 8}, "states_at_the_fermi_level_per_eV_per_atom_of_its_element": {"Y 4d": 0.91, "Sc 3d": 1.22, "Te 5s": 0.009, "Te 5p": 0.074}}, "ground_state": {"method": "r²SCAN+rVV10", "program": "our DFT code", "energy_above_hull_meV_per_atom": 56, "magnetic_order": "none"}, "notes_on_the_results": {"notes": ["Part of Y 4d lies far down, among the s bands, which pull its lower mark down to −9.5 eV, and can pull its centre too, which comes out at −3.40 eV, so neither is given as a value.", "Within 1.5 eV of the Fermi level the density of states, per eV and atom and averaged over about 0.1 eV, is highest (2.00) at +1.35 eV. Within 1.5 eV of the Fermi level it is lowest (0.097) at the lower end of that range."]}, "run_times": {"this_property": ["Our DFT code, r²SCAN+rVV10 single point with density of states (6 atoms, 9×9×9 k-mesh, 16×16×16 k-mesh for the density of states): 27 s on 16 vCPUs (AMD EPYC)."]}}